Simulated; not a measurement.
{"formula": "ZrSeS", "space_group": "P2_1/m", "property": "lattice thermal conductivity", "of": {"temperature_K": 600}, "method": {"name": "the phonons' Boltzmann equation with three-phonon, four-phonon and isotope scattering, and wave-like tunnelling between branches, on forces from r²SCAN+rVV10", "program": "The DFT code, phono3py 4.13 and FourPhonon 1.3, with our own scripts for the force constants", "known_error": "In our test of r²SCAN+rVV10 near 300 K on 14 crystals of layers or chains, and none of molecules, it was typically a factor of 1.4 from the measured value, and mostly too high."}, "notes": ["Se and S are ordered here on sites with like surroundings, over which a real sample may mix them at random. The conductivity is the ordered model's. Scattering by disorder is left out, so the disordered alloy's may be several times lower, above all where it mixes unlike masses.", "The conductivity is a mean over directions, for the perfect lattice as it is at 0 K, whether or not that survives to this temperature.", "The force constants were fitted to the forces in 244 randomly displaced supercells, with Born charges found by perturbation theory with r²SCAN.", "Across weak bonds the value is the least sure: in three layered crystals, other random supercells moved it by 11 to 24%, and the ratio of the best direction to the worst by up to 37%.", "The strongest bonds set the cubic forces' share, which says little of a loosely held atom.", "The carriers' medians are weighted by the heat that each mode carries, and that of the free path needn't be the product of the other two. These medians follow whichever modes still carry the heat, so more scattering can raise them.", "The carriers' speed along a direction is only its part that way, and the figures that name no direction are of the mean.", "Branches are counted from the lowest at each wavevector.", "The phonons' mesh has 2,057 wavevectors, and a listed mode's share of the heat is that of all its equivalent wavevectors together. The modes nearest Γ also stand for the longer waves that the mesh misses, so their shares, and those of the lowest frequencies, depend on the mesh.", "Tunnelling between branches is in the conductivity, and is left out of the shares of the heat and of the medians.", "Wavevectors q are in the reciprocal axes of the conventional cell."], "caution": "Some of these results are doubtful; see the notes after them.", "values": {"conductivity_W_per_m_K": 3.8, "conductivity_by_axis_W_per_m_K": {"a": 4.9, "b": 5.3, "c": 1.1}, "isotopically_pure_conductivity_W_per_m_K": 3.8, "conductivity_in_100_nm_grains_W_per_m_K": 2.7, "conductivity_by_axis_within_one_100_nm_grain_W_per_m_K": {"a": 3.5, "b": 3.8, "c": 0.71}, "frequency_below_which_heat_is_carried_in_100_nm_grains_cm-1": {"50%": 60, "90%": 131}, "percent_of_heat_by_the_lowest_three_branches_in_100_nm_grains": 59, "lattice_thermal_diffusivity_mm2_per_s": 2.3, "isochoric_heat_capacity_MJ_per_m3_K": 1.66, "heat_carriers": {"median_free_path_nm": 26, "median_speed_km_per_s": 3.0, "median_lifetime_ps": 10.0, "percent_of_heat_capacity_that_carries_half_the_heat": 1.5}, "heat_carriers_along_the_best_direction": {"median_speed_km_per_s": 2.5, "median_lifetime_ps": 7.5, "percent_of_heat_capacity_that_carries_half_the_heat": 0.99}, "heat_carriers_along_the_worst_direction": {"median_speed_km_per_s": 1.6, "median_lifetime_ps": 28, "percent_of_heat_capacity_that_carries_half_the_heat": 0.15}, "frequency_below_which_heat_is_carried_cm-1": {"50%": 43, "90%": 123}, "percent_of_heat_by_frequency_cm-1": {"0 to 20": 12, "20 to 40": 35, "40 to 60": 16, "60 to 80": 7, "80 to 100": 9, "100 to 120": 10, "120 to 140": 6, "140 to 160": 1, "over 160": 4}, "percent_of_heat_by_branch": {"1": 19, "2": 21, "3": 28, "4": 16, "5": 8, "6": 1, "7 to 18": 6}, "modes_that_carry_the_most_heat": [{"branch": 3, "at": "q = (0, 1/17, 1/11)", "equivalent_wavevectors": 4, "frequency_cm-1": 29, "speed_km_per_s": 5.0, "lifetime_ps": 46, "percent_of_heat": 2.9}, {"branch": 3, "at": "q = (0, 1/17, 0)", "equivalent_wavevectors": 2, "frequency_cm-1": 28, "speed_km_per_s": 5.2, "lifetime_ps": 58, "percent_of_heat": 2.5}, {"branch": 3, "at": "q = (1/11, 0, 0)", "equivalent_wavevectors": 2, "frequency_cm-1": 25, "speed_km_per_s": 5.2, "lifetime_ps": 53, "percent_of_heat": 1.9}, {"branch": 3, "at": "q = (1/11, 0, −1/11)", "equivalent_wavevectors": 2, "frequency_cm-1": 25, "speed_km_per_s": 4.9, "lifetime_ps": 53, "percent_of_heat": 1.6}, {"branch": 2, "at": "q = (0, 1/17, 1/11)", "equivalent_wavevectors": 4, "frequency_cm-1": 19, "speed_km_per_s": 3.2, "lifetime_ps": 60, "percent_of_heat": 1.5}, {"branch": 2, "at": "q = (1/11, 0, 0)", "equivalent_wavevectors": 2, "frequency_cm-1": 16, "speed_km_per_s": 3.3, "lifetime_ps": 100, "percent_of_heat": 1.4}, {"branch": 2, "at": "q = (0, 1/17, 0)", "equivalent_wavevectors": 2, "frequency_cm-1": 18, "speed_km_per_s": 3.4, "lifetime_ps": 77, "percent_of_heat": 1.4}, {"branch": 3, "at": "q = (1/11, 0, 1/11)", "equivalent_wavevectors": 2, "frequency_cm-1": 27, "speed_km_per_s": 4.8, "lifetime_ps": 46, "percent_of_heat": 1.3}], "heat_capacity_weighted_anharmonic_linewidth_percent_of_frequency": 7.8, "cubic_forces_at_classical_thermal_displacements_percent_of_harmonic": 25, "four_phonon_percent_of_heat_carrying_phonons_scattering": 14, "tunnelling_percent_of_conductivity": 5}, "structure": {"cell": {"a": 6.459, "b": 3.732, "c": 6.075, "beta": 90.66}, "sites": [["Zr", "2e", 0.2452, 0.25, 0.0046], ["Se", "2e", 0.5866, 0.25, 0.2603], ["S", "2e", 0.9141, 0.25, 0.7647]], "relaxed_in": "r²SCAN+rVV10", "starting_structure": "a calculated one from the Alexandria database"}, "ground_state": {"method": "r²SCAN+rVV10", "program": "dft", "energy_above_hull_meV_per_atom": 2, "magnetic_order": "none"}, "notes_on_the_results": {"notes": ["The conductivity would be 20% higher without four-phonon scattering, and 3% lower in the relaxation-time approximation.", "Our own correction for the longest sound waves, which phono3py's mesh samples poorly, gives 9% of the conductivity.", "The grains' walls are taken to scatter every phonon. The conductivity in grains includes 0.19 W/(m K) of tunnelling, which was calculated again with the walls' scattering added to the modes' widths. The values by axis within one grain include tunnelling.", "Tunnelling isn't calculated again for the mean values without four-phonon scattering and with one isotope of each element, but is held at 0.19 W/(m K).", "By the fitted force constants, the lowest optical mode at Γ is 68 cm⁻¹, with 72% of its kinetic energy on Zr and 22% on Se; and the lowest mode of the waves that double the cell, at q = (0, 0, 1/2), is 26 cm⁻¹, moving the atoms mostly along b, with 48% of its kinetic energy on Zr, 36% on Se and 15% on S. Under 40 cm⁻¹ the fit can be off by tens of cm⁻¹, and can hide a weak instability. A mode can be low because its atoms are heavy, so these shares needn't show which atom is held most loosely.", "At 600 K its phonons are strongly damped. Heat then also shifts their frequencies, which is left out, and can change the value by a third or more.", "A separate calculation of its harmonic spectrum, by frozen waves, found no imaginary mode at its own wavevectors.", "The remaining notes are on the crystal's structure and ground state.", "At its size, the gap in r²SCAN+rVV10 is typically 20 to 40% too narrow, by our tests, and can be under half the real one."]}, "run_times": {"this_property": ["Drawing of randomly displaced supercells: 2 s on 4 vCPUs (AMD EPYC).", "r²SCAN+rVV10 single point, 150 runs: from 13 s (18 atoms, 15 k-points) to 25 s (30 atoms, 2×2×2 k-mesh) on 4 vCPUs (AMD EPYC), summing to 48 min.", "r²SCAN+rVV10 single point, 98 runs: from 5 s (30 atoms, 10 k-points) to 17 s (30 atoms, 3×3×3 k-mesh) on 16 vCPUs (AMD EPYC), summing to 16 min.", "r²SCAN DFPT permittivity and Born charges with their ground state (6 atoms, 168 k-points, further k-points of its own for the field's response): 29 s on 16 vCPUs (AMD EPYC).", "phono3py and FourPhonon, phonon Boltzmann transport with three-phonon scattering and randomly sampled four-phonon processes, after a fit of force constants to given forces (6 atoms, 2,057 three-phonon q-points): 5.1 min on 16 vCPUs (AMD EPYC).", "Together these used 8.9 vCPU-hours."]}}